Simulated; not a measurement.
{"formula": "C9H13N3O", "space_group": "P-1", "property": "refractive index and optical absorption", "method": {"name": "r²SCAN+rVV10 by independent particles, moved to HSE06's gap, without excitons, local fields, phonons or spin–orbit coupling", "program": "dft", "known_error": "In our tests on three crystals of molecules or rare-gas atoms the refractive index was 6 to 9% too high, partly because their relaxed cells are denser than the measured ones."}, "notes": ["Local fields, which are strong in a molecule or a molecular ion, would lower the index most along its bonds, and can halve the birefringence, though they hardly changed a carbonate's.", "The onsets rest on HSE06's gap, which is too narrow in such crystals, and leave out excitons, which lower a real edge and so take back much of that error, or reverse it. In our two tests, that gap lay 0.3 and 0.4 eV above the measured edge of absorption.", "Coordinates of k are in the reciprocal axes of the conventional cell.", "The remaining notes are on the crystal's structure and ground state.", "In a crystal of molecules, the gap in r²SCAN+rVV10 was typically 35 to 45% narrower than by G₀W₀ in our tests."], "values": {"refractive_index_at_long_wavelengths": 1.73, "electronic_permittivity": 2.99, "refractive_index_at_589_nm": 1.77, "refractive_index_at_589_nm_by_polarisation": {"at 50° from a": 1.6, "at 31° from b": 1.8, "at 40° from a": 1.9}, "birefringence_at_long_wavelengths": 0.261, "birefringence_at_589_nm": 0.298, "abbe_number": 24, "onset_of_direct_absorption_at_1_per_μm_eV": 4.18, "onset_above_band_gap_eV": 0.01, "onset_of_direct_absorption_at_10_per_μm_eV": 4.41, "direct_absorption_at_589_nm_per_μm": 0, "efficiency_of_an_ideal_solar_cell_0.5_μm_thick_by_direct_absorption_percent": 0.0}, "structure": {"cell": {"a": 5.138, "b": 5.87, "c": 14.831, "alpha": 88.77, "beta": 84.01, "gamma": 83.89}, "sites": [["C", "2i", 0.005, 0.3459, 0.3949], ["C", "2i", 0.1247, 0.542, 0.3436], ["C", "2i", 0.222, 0.2449, 0.7365], ["C", "2i", 0.2247, 0.818, 0.0603], ["C", "2i", 0.2471, 0.4303, 0.7915], ["C", "2i", 0.3787, 0.0385, 0.7498], ["C", "2i", 0.4244, 0.4087, 0.8568], ["C", "2i", 0.417, 0.7945, 0.1303], ["C", "2i", 0.445, 0.979, 0.1853], ["H", "2i", -0.001, 0.1097, 0.6488], ["H", "2i", 0.0411, 0.917, 0.0863], ["H", "2i", 0.1305, 0.5933, 0.7837], ["H", "2i", 0.1763, 0.6511, 0.0402], ["H", "2i", 0.2231, 0.4733, 0.2792], ["H", "2i", 0.2393, 0.8954, 0.4982], ["H", "2i", 0.2804, 0.5918, 0.3815], ["H", "2i", 0.3028, 0.9064, -0.0008], ["H", "2i", 0.3307, 0.444, 0.5677], ["H", "2i", 0.3227, 0.1397, 0.1778], ["H", "2i", 0.3656, 0.8932, 0.7071], ["H", "2i", 0.4402, 0.5559, 0.8982], ["H", "2i", 0.5044, 0.8342, 0.5531], ["O", "2i", 0.1332, 0.1557, 0.403], ["N", "2i", 0.0589, 0.2597, 0.6672], ["N", "2i", 0.244, 0.6087, 0.5699], ["N", "2i", 0.3767, 0.7671, 0.515]], "relaxed_in": "r²SCAN+rVV10", "starting_structure": "a measured one from the Crystallography Open Database"}, "ground_state": {"method": "r²SCAN+rVV10", "program": "dft", "energy_above_hull_meV_per_atom": 167, "magnetic_order": "none"}, "notes_on_the_results": {"notes": ["Every transition is moved up by 0.81 eV, which makes the least direct gap 4.18 eV, as in HSE06. That is also its band gap, to within 0.02 eV.", "The transition across r²SCAN+rVV10's least direct gap, at the zone-boundary point k = (0, 0, 0.5), is weak: its Kane energy 2|p|²/m is 0.45 eV, as a mean over polarisations. The first transition at that point whose mean Kane energy is 1 eV or more lies 1.05 eV higher.", "Some polarisation reaches 1 per μm at 4.18 eV, and at 4.57 eV all of them do, a spread of 0.38 eV. The first polarisation lies at 15° from b and the last at 44° from c, 88° apart.", "Up to 11 eV, the mean ε₂, smoothed by 0.1 eV, has peaks of 3.8 at 5.2 eV, 3.3 at 6.6 eV and 0.94 at 8.3 eV.", "The remaining notes are on the crystal's structure and ground state.", "Its volume ends 5% smaller than in the measured structure from which it began. The calculation leaves out thermal and zero-point expansion."]}, "run_times": {"this_property": ["HSE06 single point with band energies (52 atoms, 12 k-points, bands at 6 k-points): 21 s on 16 vCPUs (Intel Xeon).", "r²SCAN+rVV10 single point with independent-particle optics (52 atoms, 40 k-points, 20-point k-mesh for the optics, 185 bands, k·p interpolation between the k-points): 41 s on 16 vCPUs (Intel Xeon).", "r²SCAN+rVV10 single point with independent-particle optics (52 atoms, 40 k-points, 1 k-point for the optics, 70 empty bands): 24 s on 16 vCPUs (AMD EPYC).", "Together these used 23 vCPU-minutes."]}}